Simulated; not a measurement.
{"formula": "NaDyS2", "space_group": "R-3m", "property": "infrared spectrum", "method": {"name": "r²SCAN, from the harmonic vibrations at Γ and the Born charges", "program": "our DFT code", "known_error": "In our tests of r²SCAN on 200 measured infrared and Raman lines of 41 crystals, half of the frequencies were within 1.6% and nine in ten within 7%, soft ones worst, but no intensity was compared with a measurement; none of those tests used our PAW files with 4f in the core."}, "notes": ["By symmetry, the optical modes are A1g + Eg, seen in Raman spectra alone; and 2A2u + 2Eu, seen in infrared spectra alone.", "Only a few kinds of bond are examined in naming a mode's motion, so it may also stretch others.", "The lines are at their harmonic, transverse frequencies. Stability away from Γ wasn't calculated. Intensities are areas, averaged over directions and for a mole of the formula as it's written. A relative one has the largest as 100, and is null where symmetry forbids the line. Brackets give the direction of the field that is absorbed. Only the main shares of the kinetic energy are given.", "The remaining notes are on the crystal's structure and ground state.", "Dy is calculated as trivalent, with its 4f electrons held in the core, so their moment and levels are left out. Its PAW file is pslibrary's, regenerated with an added f projector that was set by agreement with VASP.", "The gap in r²SCAN is usually too narrow, but the 4f levels that are left out, above all Pr's and Tb's, can really lie inside a wide gap, and make the real one narrower still."], "caution": "The crystal's structure or ground state is in some doubt; see the notes after the results.", "structure": {"cell": {"a": 3.969, "c": 19.847}, "sites": [["Na", "3a", 0, 0, 0], ["Dy", "3b", 0, 0, 0.5], ["S", "6c", 0, 0, 0.2427]], "relaxed_in": "r²SCAN", "starting_structure": "a calculated one from the Materials Project"}, "values": {"infrared_active_lines": 4, "strongest_line_cm-1": 186, "its_intensity_km_per_mol": 1149, "total_intensity_km_per_mol": 1500, "highest_polar_longitudinal_frequency_cm-1": 312, "lines": [{"frequency_cm-1": 120, "symmetry": "Eu (⊥ c)", "relative_intensity": 2, "raman_active": false, "kinetic_energy": "Na 75%, Dy 21%"}, {"frequency_cm-1": 184, "symmetry": "A2u (∥ c)", "relative_intensity": 17, "raman_active": false, "kinetic_energy": "Na 86%", "motion": "stretches Na–S"}, {"frequency_cm-1": 186, "symmetry": "Eu (⊥ c)", "relative_intensity": 100, "raman_active": false, "kinetic_energy": "S 70%, Na 16%", "motion": "stretches Dy–S and Na–S"}, {"frequency_cm-1": 220, "symmetry": "Eg", "relative_intensity": null, "raman_active": true, "kinetic_energy": "S 100%", "motion": "stretches Dy–S"}, {"frequency_cm-1": 242, "symmetry": "A2u (∥ c)", "relative_intensity": 12, "raman_active": false, "kinetic_energy": "S 62%, Dy 33%", "motion": "stretches Dy–S"}, {"frequency_cm-1": 281, "symmetry": "A1g", "relative_intensity": null, "raman_active": true, "kinetic_energy": "S 100%"}]}, "ground_state": {"method": "r²SCAN", "program": "our DFT code", "energy_above_hull_meV_per_atom": 0, "magnetic_order_without_4f_moments": "none"}, "notes_on_the_results": {"notes": ["The Born charges, as means over directions and each element's atoms, are 1.24 for Na, 3.51 for Dy and −2.37 for S. A line's dipole needn't follow from the mean Born charges, since their principal values run from 1.06 to 1.59 for Na, from 2.04 to 4.25 for Dy and from −2.65 to −1.82 for S.", "The remaining notes are on the crystal's structure and ground state.", "Learned potentials relaxed some other structures of this formula and put them higher, and DFT didn't calculate them, so one may still be lower."]}, "run_times": {"this_property": ["Our DFT code, r²SCAN DFPT Γ-point phonons, permittivity and Born charges with their ground state (4 atoms, 108 k-points, 256-point k-mesh for the field's response in a reduced basis, 400-point k-mesh for the sum of the electric susceptibility): 2.3 min on 4 vCPUs (Intel Xeon)."]}}